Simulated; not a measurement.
{"formula": "InZr2S4", "space_group": "P2/m", "property": "relaxed structure and formation energy", "method": {"name": "r²SCAN+rVV10", "program": "dft", "known_error": "On compounds with a large volume per atom in our tests, it missed measured formation enthalpies by 0.06 eV per atom and volumes by 1.7% on average. Its competing phases and elements may have used one too. Put on one zero, their energies agreed within 0.13 meV per atom in nine of ten, but about one magnetic run in fifty ended in another state."}, "notes": ["A learned potential took the relaxation's first steps, and DFT finished it. No distortion of lower symmetry was looked for, except any that an order of spins or orbitals brings, so the crystal may be unstable against one.", "The hull is built from a list of measured and predicted phases of these elements, in the same method. Most of those were relaxed by a learned potential and then loosely by DFT, which in a few left the potential's cell as it was.", "In our tests the cohesive energies of 22 transition metals missed by 0.4 eV per atom on average, and a compound carries its elements' errors in proportion.", "The states at the Fermi level are averaged over about 0.1 eV.", "A label such as Zr1 counts that element's sites, in the structure's order.", "Our list of phases has no other structure of this formula, so none was compared."], "values": {"formation_energy_eV_per_atom": -1.509, "energy_above_hull_meV_per_atom": 43, "cohesive_energy_eV_per_atom": 5.35, "band_gap_eV": 0.0, "states_at_fermi_level_per_eV_per_atom": 0.35, "unenhanced_sommerfeld_coefficient_mJ_per_K2_per_mol_of_atoms": 0.82, "density_g_per_cm3": 4.01, "volume_Å3_per_atom": 25.15, "magnetic_order": "none", "dimensions_of_bonding": 3, "is_polar": false, "nearest_neighbours_Å": {"Zr–S": 2.58, "In–S": 3.07}, "neighbours": {"In": "6 S (2 at 3.07 and 4 at 3.20 Å) and 2 In at 3.61 Å", "Zr1": "6 S at 2.58 Å [ZrS₆ octahedron]", "Zr2": "6 S (4 at 2.58 and 2 at 2.59 Å) [ZrS₆ octahedron]", "S1": "3 Zr at 2.58 Å and 1 In at 3.07 Å", "S2": "3 Zr (2 at 2.58 and 1 at 2.59 Å) and 2 In at 3.20 Å"}, "shortest_distances_of_other_pairs_Å": {"Zr–Zr": 3.61, "In–Zr": 3.88}, "lowest_mixture_of_other_formulas": [{"formula": "Zr5S8", "space_group": "R-3m", "share_of_atoms": 0.743, "formation_energy_eV_per_atom": -1.872, "structure_is_by_analogy": true}, {"formula": "InS", "space_group": "Pnnm", "share_of_atoms": 0.229, "formation_energy_eV_per_atom": -0.706, "structure_is_from": "the Materials Project"}, {"formula": "In", "share_of_atoms": 0.029}], "energy_above_that_mixture_meV_per_atom": 43}, "structure": {"cell": {"a": 6.279, "b": 3.613, "c": 7.766, "beta": 92.15}, "sites": [["In", "1a", 0, 0, 0], ["Zr", "1c", 0, 0, 0.5], ["Zr", "1h", 0.5, 0.5, 0.5], ["S", "2m", 0.3242, 0, 0.3055], ["S", "2n", 0.1759, 0.5, 0.6957]], "relaxed_in": "r²SCAN+rVV10", "before_relaxation": {"source": "a calculated one from the Alexandria database", "space_group": "P2/m", "cell": {"a": 6.311, "b": 3.634, "c": 7.911, "beta": 92.14}, "sites": [["In", "1a", 0, 0, 0], ["Zr", "1c", 0, 0, 0.5], ["Zr", "1h", 0.5, 0.5, 0.5], ["S", "2m", 0.3242, 0, 0.3079], ["S", "2n", 0.1756, 0.5, 0.6941]]}}, "notes_on_the_results": {"notes": ["Through its 6 S, In shares faces with 2 Zr, edges with 2 In, and corners with 12 Zr. Through its 6 S, Zr1 shares faces with 2 In, edges with 6 Zr, and corners with 4 In. Through its 6 S, Zr2 shares edges with 6 Zr, and corners with 8 In.", "The formation energy is relative to fcc In, ω-Zr (lower in r²SCAN+rVV10 than its usual form) and orthorhombic S₈.", "The relaxed crystal is itself among the listed phases, one from Alexandria.", "No lower state came from starting with parallel or opposed spins."]}, "run_times": {"relaxation_and_ground_state": ["The learned potential PET-MAD, first guess at the structure, which DFT may not use (7 atoms): 15 s on 4 vCPUs (AMD EPYC).", "r²SCAN+rVV10 single point, 4 runs (7 atoms): from 9 s (60 k-points, spin-polarised) to 14 s (200 k-points, light settings) on 4 vCPUs, summing to 45 s.", "r²SCAN+rVV10 single point, 8 runs (spin-polarised, light settings): from 7 s (7 atoms, 192 k-points) to 13 s (14 atoms, 112 k-points) on 16 vCPUs (AMD EPYC), summing to 75 s.", "r²SCAN+rVV10 relaxation, 2 runs (7 atoms): 11 s (200 k-points, 6 steps) and 16 s (490 k-points, 5 steps) on 16 vCPUs (AMD EPYC).", "r²SCAN+rVV10 single point with band energies (7 atoms, 240 k-points, bands at 356 k-points): 11 s on 16 vCPUs (AMD EPYC).", "Together these used 34 vCPU-minutes."]}}